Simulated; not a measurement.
{"formula": "La5CoRe3O16", "space_group": "P-1", "property": "magnetic ground state among collinear orders", "method": {"name": "r²SCAN+U (U = 2.3 eV on Co)", "program": "dft", "known_error": "On oxides and halides with a U in our tests, it told rightly whether a magnet has a net moment or is an antiferromagnet in 158 of 184, missed measured ordered moments by 0.3 μB on average, and gave an order to 10 of 11 that really have none. Its competing phases and elements may have used one too. Put on one zero, their energies agreed within 0.13 meV per atom in nine of ten, but about one magnetic run in fifty ended in another state."}, "notes": ["The moments are spins alone, and a site's is that within a sphere whose radius is about 0.4 of its atom's shortest bond. That holds only a third to three quarters of a 4d or 5d ion's spin.", "A label such as Re1 counts that element's sites, in the structure's order.", "The values with spin–orbit coupling rest on a further run, with no atom moved and the spins started along c. All the others leave it out.", "The magnetic orders were compared without spin–orbit coupling, which is strong on Re, and can change which is lowest."], "caution": "Some of these results are doubtful; see the notes after them.", "structure": {"cell": {"a": 5.644, "b": 5.649, "c": 10.184, "alpha": 93.53, "beta": 93.4, "gamma": 90.55}, "sites": [["La", "1a", 0, 0, 0], ["La", "2i", 0.0322, 0.5048, 0.7039], ["La", "2i", 0.4873, 0.9727, 0.3029], ["Co", "1h", 0.5, 0.5, 0.5], ["Re", "1b", 0, 0, 0.5], ["Re", "2i", 0.4448, 0.4436, 0.1046], ["O", "2i", 0.0708, 0.073, 0.6849], ["O", "2i", 0.1805, 0.2853, 0.4659], ["O", "2i", 0.2265, 0.2213, 0.1747], ["O", "2i", 0.229, 0.6956, 0.1341], ["O", "2i", 0.3018, 0.8084, 0.4973], ["O", "2i", 0.2968, 0.7648, 0.8659], ["O", "2i", 0.3104, 0.3055, 0.935], ["O", "2i", 0.4546, 0.4561, 0.7]], "relaxed_in": "r²SCAN+U (U = 2.3 eV on Co)", "starting_structure": "a measured one from the Crystallography Open Database"}, "values": {"magnetic_order": "ferrimagnetic", "kind_of_order_is_decided_in_this_method": false, "net_moment_μB_per_formula_unit": 1.0, "magnetisation_T": 0.036, "site_moments_μB": {"Co": 2.58, "Re1": -0.82, "O1": -0.05, "O5": -0.04}, "with_spin_orbit": {"sizes_of_spin_moments_μB": {"Co": 2.58, "Re": {"from": 0.0, "to": 0.8}}, "net_spin_moment_μB_per_formula_unit": 1.05}, "without_it_on_the_same_k_points": {"sizes_of_spin_moments_μB": {"Co": 2.58, "Re": {"from": 0.0, "to": 0.82}}, "net_spin_moment_μB_per_formula_unit": 1.0}, "list_of_orders": [{"order": "spins opposed in all of the Co–Re1 pairs at 3.98 Å, all at 4.02 Å and all of the Co–Co pairs at 10.17 Å", "energy_meV_per_magnetic_atom": -29}, {"order": "the ground state's order (spins opposed in all of the Co–Re1 pairs at 3.98 Å, all at 4.02 Å and none of the Co–Co pairs at 10.17 Å)", "energy_meV_per_magnetic_atom": -29}, {"order": "spins opposed in none of the Co–Re1 pairs at 3.98 Å, all at 4.02 Å and all of the Co–Co pairs at 10.17 Å", "energy_meV_per_magnetic_atom": -22}, {"order": "parallel spins", "energy_meV_per_magnetic_atom": 0}]}, "measured": ["Measured: saturation moment per atom 0.052 μB (powder, in a saturating field, 2 K, SQUID magnetization at 5 T)."], "ground_state": {"method": "r²SCAN+U", "program": "dft", "energy_above_hull_meV_per_atom": 12}, "notes_on_the_results": {"notes": ["By their coarse meshes of k-points, the list's energies can be several meV off.", "The magnetic order is undecided, since the lowest states are too close to rank with confidence. One of them has opposed spins and no net moment, and the values are for another. Spins are opposed in all of the Co–Re1 pairs at 3.97 Å and in all at 4.01 Å. The pairs that O bridges at over 140° are Co–O–Re at 3.97 Å (149°) and 4.01 Å (155°), all opposed.", "No state is clearly lower than this one, of those found from 13 collinear starts. The list's distances and energies, per magnetic atom, are from rougher runs with fewer k-points, on the structure relaxed from parallel spins. With the two compared states relaxed and with the full k-points, this state lies 32 meV per magnetic atom below parallel spins. The gap depends on the order: in r²SCAN+U and on the same k-points, another state, with opposed spins and no net moment, has a gap that is 0.06 eV wider. The list leaves out further states, from −22 up. The atoms that count as magnetic here are all of the Co and 1/3 of the Re.", "The electrons with a U may settle in several states, and this is the lowest that a search found in this cell.", "The crystal has moments on Re, which has no U, and in our tests on such compounds the gap in r²SCAN+U was typically a third of HSE06's."]}}